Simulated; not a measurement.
{"formula": "SrLaMnSbO6", "space_group": "Pc", "property": "relaxed structure and formation energy", "method": {"name": "r²SCAN+U (U = 1.7 eV on Mn)", "program": "dft", "known_error": "On oxides and halides with a U in our tests, it missed measured formation enthalpies by 0.03 eV per atom and volumes by 1% on average. Its competing phases and elements may have used one too. Put on one zero, their energies agreed within 0.13 meV per atom in nine of ten, but about one magnetic run in fifty ended in another state."}, "notes": ["A learned potential took the relaxation's first steps, and DFT finished it. No distortion of lower symmetry was looked for, except any that an order of spins or orbitals brings, so the crystal may be unstable against one.", "The values with spin–orbit coupling rest on a further run, with no atom moved and the spins started along c. All the others leave it out.", "The hull is built from a list of measured and predicted phases of these elements, in the same method. Most of those were relaxed by a learned potential and then loosely by DFT, which in a few left the potential's cell as it was.", "The energies of the metals with a U, and of O₂, F₂ and Cl₂, each have a shift that is fitted to measured formation enthalpies.", "A label such as O1 counts that element's sites, in the structure's order.", "Our list of phases has no other structure of this formula, so none was compared.", "The relaxed crystal is itself among the listed phases, one from the Materials Project.", "Its gap is called direct or indirect in the zone of the magnetic cell, which is twice as large as the crystal's primitive cell and folds its bands.", "In our tests on oxides of divalent Mn or Ni, the gap in r²SCAN with a U was mostly too narrow, by up to 1.8 eV.", "r²SCAN+U can choose the wrong magnetic order, or give one to a crystal that really has none."], "structure": {"cell": {"a": 5.692, "b": 5.775, "c": 9.881, "beta": 125.2}, "sites": [["Sr", "2a", 0, 0.2154, 0], ["La", "2a", 0.4805, 0.295, 0.4988], ["Mn", "2a", 0.2421, 0.2454, 0.7503], ["Sb", "2a", 0.743, 0.2477, 0.2506], ["O", "2a", 0.0711, 0.054, 0.296], ["O", "2a", 0.4305, 0.4549, 0.212], ["O", "2a", 0.5061, 0.035, 0.7034], ["O", "2a", 0.5781, 0.2781, 0.0113], ["O", "2a", 0.8904, 0.2282, 0.4892], ["O", "2a", 0.9936, 0.4789, 0.7959]], "relaxed_in": "r²SCAN+U (U = 1.7 eV on Mn)", "before_relaxation": {"source": "a calculated one from the Materials Project", "space_group": "Pc", "cell": {"a": 5.727, "b": 5.857, "c": 9.955, "beta": 125.07}, "sites": [["Sr", "2a", 0, 0.2118, 0], ["La", "2a", 0.4759, 0.3012, 0.4983], ["Mn", "2a", 0.2401, 0.2441, 0.7502], ["Sb", "2a", 0.7411, 0.2472, 0.2505], ["O", "2a", 0.0754, 0.0568, 0.2985], ["O", "2a", 0.425, 0.454, 0.2103], ["O", "2a", 0.5038, 0.0376, 0.6999], ["O", "2a", 0.5794, 0.2826, 0.0107], ["O", "2a", 0.8823, 0.224, 0.4894], ["O", "2a", 0.9946, 0.4787, 0.799]]}}, "values": {"formation_energy_eV_per_atom": -2.734, "energy_above_hull_meV_per_atom": 0, "band_gap_eV": 2.54, "gap_is_direct": false, "least_direct_gap_eV": 2.57, "density_g_per_cm3": 6.25, "volume_Å3_per_atom": 13.27, "magnetic_order": "antiferromagnetic", "kind_of_order_is_decided_in_this_method": true, "net_moment_μB_per_formula_unit": 0.0, "formation_energy_with_spin_orbit_eV_per_atom": -2.731, "band_gap_with_spin_orbit_eV": 2.54, "dimensions_of_bonding": 3, "is_polar": true, "nearest_neighbours_Å": {"Sb–O": 1.99, "Mn–O": 2.16, "La–O": 2.42, "Sr–O": 2.49}, "neighbours": {"Sr": "10 O (8 at 2.49 to 2.87 and 2 at 3.25 to 3.26 Å) [2 more O at 3.41 to 3.43 Å]", "La": "8 O at 2.42 to 2.90 Å [2 more O at 3.33 to 3.35 Å]", "Mn": "6 O (2 at 2.16, 1 at 2.17 and 3 at 2.18 Å) [MnO₆ octahedron, angles 86 to 93°]", "Sb": "6 O (4 at 1.99 and 2 at 2.00 Å) [SbO₆ octahedron, angles 86 to 93°]", "O1 and O3": "1 Sb at 1.99 Å, 1 Mn at 2.16 to 2.18 Å (Sb–O–Mn 150 to 152°), 1 La at 2.45 Å and 2 Sr at 2.75 to 2.87 Å", "O2 and O6": "1 Sb at 1.99 to 2.00 Å, 1 Mn at 2.18 Å (Sb–O–Mn 155 to 157°), 1 Sr at 2.51 to 2.53 Å and 2 La at 2.65 to 2.90 Å", "O4": "1 Sb at 1.99 Å, 1 Mn at 2.16 Å (Sb–O–Mn 154°), 1 Sr at 2.49 Å and 1 La at 2.51 Å", "O5": "1 Sb at 2.00 Å, 1 Mn at 2.17 Å, 1 La at 2.42 Å and 2 Sr at 2.62 and 3.26 Å"}, "shortest_distances_of_other_pairs_Å": {"La–Mn": 3.33, "La–Sb": 3.33, "Sr–Mn": 3.34, "Sr–Sb": 3.35, "Sr–La": 3.94}, "lowest_mixture_of_other_formulas": [{"formula": "LaMnO3", "space_group": "Pnma", "share_of_atoms": 0.5, "formation_energy_eV_per_atom": -3.01, "structure_is_from": "the Materials Project"}, {"formula": "Sr2Sb2O7", "space_group": "Imma", "share_of_atoms": 0.275, "formation_energy_eV_per_atom": -2.429, "structure_is_from": "the Materials Project"}, {"formula": "Sr2Sb2O5", "space_group": "Pnma", "share_of_atoms": 0.225, "formation_energy_eV_per_atom": -2.393, "structure_is_by_analogy": true}], "energy_above_that_mixture_meV_per_atom": -23}, "notes_on_the_results": {"notes": ["Through its 10 O, Sr shares faces with 1 La, 2 Mn and 2 Sb, edges with 4 La, 2 Mn and 2 Sb, and corners with 8 Sr and 1 La. Through its 8 O, La shares faces with 1 Sr, 1 Mn and 1 Sb, edges with 4 Sr, 2 Mn and 2 Sb, and corners with 1 Sr, 4 La, 1 Mn and 1 Sb. Through its 6 O, Mn shares faces with 2 Sr and 1 La, edges with 2 Sr and 2 La, and corners with 1 La and 6 Sb. Through its 6 O, Sb shares faces with 2 Sr and 1 La, edges with 2 Sr and 2 La, and corners with 1 La and 6 Mn.", "The formation energy is relative to fcc Sr (ferromagnetic in r²SCAN, unlike the real metal; the moments lower that metal by about 8 meV per Sr atom), double hcp La, Mn's fitted energy, rhombohedral Sb and O₂'s fitted energy.", "Occupations of the d shells' natural orbitals, out of 1 for each spin, with U = 1.7 eV on Mn: Mn, majority 1.00 × 2, 0.99, 0.98 × 2 and minority 0.09 × 2, 0.04, 0.03 × 2."]}, "run_times": {"relaxation_and_ground_state": ["The learned potential PET-OMat, first guess at the structure, which DFT may not use (20 atoms): 10 s on 4 vCPUs (Intel Xeon).", "r²SCAN+U single point, 4 runs (20 atoms, spin-polarised): from 14 s (36 k-points) to 32 s (36 k-points, light settings) on 4 vCPUs (AMD EPYC), summing to 94 s.", "r²SCAN+U single point, 14 runs (spin-polarised): from 9 s (20 atoms, 36 k-points, light settings) to 75 s (40 atoms, 75 k-points) on 16 vCPUs, summing to 5.3 min.", "r²SCAN+U relaxation (20 atoms, 36 k-points, spin-polarised, 6 steps): 40 s on 4 vCPUs (AMD EPYC 9R45).", "r²SCAN+U single point with band energies (40 atoms, 75 k-points, bands at 68 k-points, spin-polarised): 7 s on one H100 GPU.", "r²SCAN+U single point with band energies (40 atoms, 75 k-points, bands at 15 k-points, spin-polarised): 4.1 min on 4 vCPUs (Intel Xeon 6975P-C).", "r²SCAN+U single point with band energies (40 atoms, 18 k-points, bands at 10 k-points, spin-polarised): 31 s on 16 vCPUs (AMD EPYC).", "r²SCAN+U+SOC single point with band energies (40 atoms, 18 k-points, bands at 10 k-points): 7.1 min on 16 vCPUs (Intel Xeon).", "Together these used 3.9 vCPU-hours and 7 s of an H100."]}}